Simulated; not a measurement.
{"formula": "Mn3Sn2", "space_group": "Pnma", "property": "vacancy", "of": {"defect": "Sn vacancy", "site": ["Sn", "4c", 0.4388, 0.25, 0.0954], "ends_as": "Mn on Sn's site beside a vacancy of Mn", "charge": 0}, "method": {"name": "r²SCAN supercell, relaxed in a fixed cell", "program": "dft", "known_error": "In 25 pure metals the vacancy's energy was 0.3 eV from the measured one on average and up to 1.1 eV off; no alloy or metallic compound was checked, and of magnetic compounds only two oxides, whose O vacancies were 0.3 and 0.9 eV too high."}, "notes": ["It is in a ferromagnetic supercell of 60 atoms that repeats every 9.4 Å.", "In the compound the chemical potential of Sn is at most its element's, and wherever it is lower, the vacancy costs less by as much.", "An element's sites are numbered in the order in which the structure lists them.", "The values leave out spin–orbit coupling.", "The remaining notes are on the crystal's structure and ground state.", "r²SCAN can give a metal moments that are too large, or that the real one lacks, and can choose the wrong order.", "r²SCAN's large moments on Mn made several metals' volumes over 5% too large in our tests."], "caution": "The crystal's structure or ground state is in some doubt; see the notes after the results.", "values": {"formation_energy_with_its_atom_put_in_its_element_eV": 1.53, "the_same_with_no_atom_moved_eV": 2.3, "element_as": "grey Sn (space group Fd-3m)", "change_of_net_moment_muB": 3.1}, "structure": {"cell": {"a": 7.609, "b": 5.597, "c": 8.669}, "sites": [["Mn", "4c", 0.0892, 0.25, 0.1209], ["Mn", "8d", 0.2339, 0.5074, 0.8691], ["Sn", "4c", 0.4019, 0.25, 0.6408], ["Sn", "4c", 0.4388, 0.25, 0.0954]], "relaxed_in": "r²SCAN", "starting_structure": "a calculated one from the Materials Project"}, "ground_state": {"method": "r²SCAN", "program": "dft", "energy_above_hull_meV_per_atom": 0, "magnetic_order": "ferromagnetic", "kind_of_order_is_decided_in_this_method": false}, "notes_on_the_results": {"notes": ["Of the sites that DFT relaxed, the cheapest is Sn2.", "Relaxing moves the nearest atoms: 8 Mn by between 2.54 Å inwards and 0.06 Å outwards. One Mn atom moves into the empty site and leaves its own, so the defect is an antisite beside a vacancy of Mn. The distances that shorten by 0.4 Å or more, to under 3.6 Å, are 1 Mn–Mn from 4.41 to 2.67 Å, 2 Mn–Mn from 5.33 to 2.98 Å and 2 Mn–Sn from 4.92 to 3.23 Å.", "A learned potential (PET-OMat) gave DFT its first guesses. It also pushed the atoms around this vacancy to look for other minima, and the lowest that it reached in that way led DFT to the form that counts. Such a search can miss a still lower one. Also relaxed: Sn1 from a pushed guess, 0.18 eV higher (its largest move is Mn's 2.64 Å and its shortest new contact is Mn–Mn at 2.63 Å); Sn2 from its first guess, 0.61 eV higher (its largest move is Mn's 0.29 Å); Sn1 from its first guess, 0.89 eV higher (its largest move is Mn's 0.18 Å). That comparison is only on the relaxation's coarser k-points.", "The remaining notes are on the crystal's structure and ground state.", "Learned potentials relaxed some other structures of this formula and put them higher, and DFT didn't calculate them, so one may still be lower.", "The magnetic order is undecided, since the lowest states are too close to rank with confidence."]}, "run_times": {"this_property": ["The learned potential PET-OMat, relaxations of a supercell with a vacancy (59 atoms, 2 defect positions): 56 s on 16 vCPUs (AMD EPYC).", "r²SCAN relaxation in a fixed cell, 5 runs (18 k-points, spin-polarised): from 3.5 min to 4.5 min (both of those: 59 atoms, 4 steps) on 16 vCPUs (AMD EPYC), summing to 20 min.", "r²SCAN single point, 3 runs (spin-polarised): from 2.6 min (59 atoms, 18 k-points) to 4.6 min (20 atoms, 420 k-points) on 16 vCPUs (AMD EPYC), summing to 10 min.", "r²SCAN single point (20 atoms, 54 k-points, spin-polarised): 53 s on 4 vCPUs (AMD EPYC).", "r²SCAN single point (59 atoms, 140 k-points, spin-polarised): 8.7 min on 32 vCPUs (AMD EPYC).", "Together these used 13 vCPU-hours.", "Its runs, timed or not, include those on the perfect crystal, but not any shared ones behind its element's energy."]}}